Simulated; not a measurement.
{"title": "Diffusion of Al through CoSi₂, by Si vacancies", "series": ["Al in silicides, on a non-metal's site", "Guests in CoSi₂, on the Si site"], "method": "Plane-wave PAW DFT in our DFT code, in a neutral periodic cell of the ideal crystal, of fixed size, at 0 K, with no zero-point energy or spin–orbit coupling. The learned potential PET-OMat-S 1.0 proposed starting structures, and gives none of the values. r²SCAN relaxed them with quicker settings: a 2×2×2 k-mesh, a smearing of 0.2 eV, coarser grids, larger cores for a host's late metals, and plane waves that fade out around 390 eV. r²SCAN's energies are single points at those structures, on a 5×5×5 mesh (interpolated from a coarser one) with that cutoff at 510 eV and a search for lower electronic and magnetic states, and are extrapolated from a smearing of 0.1 eV to none. PBEsol, RPBE and optB86b-vdW gave single points on the coarse mesh, with spin only where r²SCAN has moments and with those structures stretched to each one's own lattice, and take r²SCAN's correction for the mesh.", "search": "The potential found 16 forms and tried 102 paths between them. r²SCAN then made 25 relaxations, screened the saddles that could matter by single points, and made 19 climbing-image elastic bands, from bent starts. No saddle's vibrations were calculated. The search allows one vacancy, within 4.8 Å of the guest, and at most one host atom on a wrong site, so it leaves out clusters of vacancies. This is diffusion through the perfect lattice, while in a real film grain boundaries are often much faster.", "definitions": "The migration barrier is the highest saddle of the lowest path found on which the guest can travel without end, over the defect's lowest form. The pair has to travel as a whole, so the vacancy must also get round the guest, or leave it and come back. A binding energy is positive where the two attract. The activation energies are the highest saddle over the lone guest on its site, with and without the cost of making the vacancy, and hold at low temperature while few guests are paired. But where a vacancy costs less than the binding energy, most guests on these sites are paired in equilibrium, so the one with equilibrium vacancies counts from the pair, and equals the migration barrier. Clusters aren't allowed for. A guest that prefers another sort of site has to pay that difference too. A removed host atom goes to a reservoir at either of two limits. Each is where the host meets that pure element (hexagonal close-packed Co; diamond-cubic Si) or, if that comes first, where the other element's vacancies cost nothing. Each method has its own limits, which are named as in r²SCAN. These are outer bounds, which ignore antisites, the host's other compounds and any that the guest would form. A relaxation volume is by how much the defect would swell a free crystal, and directions are on the conventional cell's three axes.", "known_errors": "Against measurements, the main method's activation energies with equilibrium vacancies, taken at a pure element's chemical potential or midway between the two and not at these records' narrower limits, were 51% off on average (2.25 eV, and at worst 101% too high, for Mo in MoSi₂) for 10 cases in TiC, ZrC, NbC, NiAl, MoSi₂, TiSi₂, CoSi₂ and TiN, and 9 were too high. That misses our mark for the values. The other functionals erred alike. The cell's size and the search's limits explain a part. The rest, which wasn't tested, is probably that real samples are off stoichiometry, and diffuse by clusters of defects or along boundaries. So diffusion in a real film may be many decades faster. The barrier wasn't checked apart from the other terms. In tests, a final mesh 1.6 times as dense moved 9 barriers by 0.01 eV on average (0.4% of their size, and 0.03 eV at most), and 21 vacancies' formation energies by 0.03 eV on average (1.4% of their size, and 0.13 eV at most). Cells of twice the size moved 14 barriers by 0.09 eV on average (3.0% of their size, and 0.39 eV at most), and 12 vacancies' formation energies by 0.07 eV on average (2.3% of their size, and 0.29 eV at most). VASP in our DFT code's place moved 7 barriers by 0.01 eV on average (0.3% of their size, and 0.02 eV at most), and 4 vacancies' formation energies by 0.01 eV on average (0.3% of their size, and 0.02 eV at most). The search can miss a lower path or form. Of 53 routes that a test searched again, twice as hard and with other potentials, 4 ended with a saddle or a resting form over 0.1 eV lower, and 2 with one that much higher, by up to 23% of the barrier. Binding energies are less sure in proportion. The denser mesh moved 7 of them by 0.03 eV on average (9% of their size, and 0.06 eV at most), and the larger cells moved 10 by 0.04 eV (10%, and 0.14 eV at most).", "doubts": ["Some of these results are doubtful; see the notes after them."], "host": {"name": "CoSi₂", "structure": "fluorite", "space_group": "Fm-3m (225)", "r²SCAN lattice constants, Å": [5.316, 5.316, 5.316], "r²SCAN bulk modulus, GPa": 197, "supercell": "192 sites, at least 15.04 Å from their images", "formation energy, eV per atom": {"r²SCAN": -0.41, "PBEsol": -0.58, "RPBE": -0.41, "optB86b-vdW": -0.45}, "r²SCAN mean Bader charges, e": {"Co": -1.16, "Si": 0.58}, "r²SCAN chemical potentials, in eV from the pure elements'": {"Co-rich": {"Co": 0.0, "Si": -0.62}, "Si-rich": {"Co": -1.23, "Si": 0.0}}}, "values": {"migration barrier, eV": {"r²SCAN": 1.8, "PBEsol": 1.77, "RPBE": 1.67, "optB86b-vdW": 1.73}, "vacancy's formation energy, eV": {"against pure Si": {"r²SCAN": 2.34, "PBEsol": 2.58, "RPBE": 2.0, "optB86b-vdW": 2.21}, "Co-rich": {"r²SCAN": 1.73, "PBEsol": 1.71, "RPBE": 1.38, "optB86b-vdW": 1.54}, "Si-rich": {"r²SCAN": 2.34, "PBEsol": 2.58, "RPBE": 2.0, "optB86b-vdW": 2.21}}, "activation energy with equilibrium vacancies, eV": {"Co-rich": {"r²SCAN": 3.4, "PBEsol": 3.36, "RPBE": 2.94, "optB86b-vdW": 3.16}, "Si-rich": {"r²SCAN": 4.02, "PBEsol": 4.22, "RPBE": 3.56, "optB86b-vdW": 3.83}}, "binding energy of the lowest pair, eV": {"r²SCAN": 0.12, "PBEsol": 0.13, "RPBE": 0.11, "optB86b-vdW": 0.11}, "activation energy at a fixed concentration of vacancies, eV": {"r²SCAN": 1.67, "PBEsol": 1.65, "RPBE": 1.55, "optB86b-vdW": 1.61}, "r²SCAN binding energy of a pair 4.6 Å apart, eV": 0.12, "the path's highest hop that moves the guest": {"in which": "the guest moves 2.68 Å", "its top over the lowest pair, eV": {"r²SCAN": 1.44, "PBEsol": 1.28, "RPBE": 1.27, "optB86b-vdW": 1.26}}, "directions": "That barrier is for travel in all three dimensions.", "agreement": "r²SCAN, PBEsol, RPBE and optB86b-vdW put the migration barrier from 1.67 to 1.80 eV, a spread of 7% of r²SCAN's value."}, "rates": {"about": "Each is log₁₀ of a rate in s⁻¹, as ν exp(−E/kT) with that functional's energy. ν is 4.8 THz, the frequency in a sine-shaped well of the limiting hop's r²SCAN height, length and mass. That leaves out the entropy and the number of equivalent hops, which can add two or more decades, and an error of 0.1 eV is 0.75 decades at 400 °C.", "one pair's passages over the highest saddle": {"100 °C": {"r²SCAN": -11.6, "PBEsol": -11.2, "RPBE": -9.8, "optB86b-vdW": -10.7}, "400 °C": {"r²SCAN": -0.8, "PBEsol": -0.6, "RPBE": 0.2, "optB86b-vdW": -0.3}, "800 °C": {"r²SCAN": 4.2, "PBEsol": 4.4, "RPBE": 4.9, "optB86b-vdW": 4.6}}}, "the lowest form, in r²SCAN": {"form": "The guest is on a site of Si, 0.11 Å from its centre. Empty site: Si (4.5 Å from the guest).", "guest's nearest atoms' distances, Å": {"Co": [2.38, 2.38, 2.38, 2.46], "Si": [2.61, 2.61, 2.61, 2.71, 2.71, 2.71]}, "guest's Bader charge, e": 2.2, "guest's Bader volume, Å³": 4.8, "guest's moment, μB": 0.0, "relaxation volume, Å³": -2.7, "atoms around the guest (x y z from it, Å)": "Co -1.41 -1.41 -1.31; Co 1.31 -1.41 1.41; Co -1.41 1.31 1.41; Co 1.42 1.42 -1.42; Si -0.04 2.61 0.05; Si 2.61 -0.04 0.05; Si -0.05 -0.05 -2.61; Si -0.06 -2.71 0.06; Si -2.71 -0.06 0.06; Si -0.06 -0.06 2.71"}, "the highest saddle, in r²SCAN": {"on a hop in which": "an atom of Co moves 2.52 Å", "that atom's nearest atoms' distances, Å": {"Si": [2.16, 2.17, 2.19], "Co": [2.71, 2.72]}, "guest's nearest atoms' distances, Å": {"Co": [2.38, 2.38, 2.39], "Si": [2.61, 2.63, 2.67, 2.73, 2.75, 2.75]}, "guest's Bader charge, e": 2.06, "guest's Bader volume, Å³": 6.0, "guest's moment, μB": 0.0, "relaxation volume, Å³": 1.8, "atoms around the guest (x y z from it, Å)": "Co -1.29 -1.39 -1.43; Co 1.39 1.31 -1.42; Co 1.49 -1.44 1.19; Si 0.34 -0.25 2.58; Si 0.07 2.63 -0.10; Si -2.66 -0.12 -0.18; Si 0.09 -2.72 -0.13; Si 0.07 -0.06 -2.75; Si 2.75 -0.06 -0.13; Co -1.12 1.34 2.68"}, "path": {"about": "Energies here are r²SCAN's with the quicker settings, over form A, which is the lowest with the final ones. These hops can be repeated without end, and each round advances the guest by 1.88 Å along [0 1 -1] on average.", "forms": {"A": {"energy, eV": 0.0, "form": "The guest is on a site of Si, 0.11 Å from its centre. Empty site: Si (4.5 Å from the guest)."}, "B": {"energy, eV": 0.11, "form": "The guest is on a site of Si, 0.03 Å from its centre. Empty site: Si (3.7 Å from the guest)."}, "C": {"energy, eV": 0.68, "form": "The guest is on a site of Si, 0.11 Å from its centre. Empty or shared sites: Co (2.2 Å from the guest), Si (3.7 Å from the guest). An atom of Co (4.3 Å from the guest) lies off the sites, 2.32 Å from an atom of Si."}, "D": {"energy, eV": 0.7, "form": "The guest is on a site of Si, 0.13 Å from its centre. Empty or shared sites: Co (2.2 Å from the guest), Si (2.6 Å from the guest). An atom of Co (4.3 Å from the guest) lies off the sites, 2.31 Å from an atom of Si."}, "E": {"energy, eV": 0.3, "form": "The guest is on a site of Si, 0.01 Å from its centre. Empty site: Si (2.7 Å from the guest)."}}, "hops": [{"from": "B", "to": "C", "in which": "an atom of Co moves 2.52 Å", "top, eV": 1.87}, {"from": "C", "to": "D", "in which": "an atom of Si moves 2.68 Å", "top, eV": 1.34}, {"from": "D", "to": "E", "in which": "an atom of Co moves 2.51 Å", "top, eV": 1.8}, {"from": "E", "to": "E", "in which": "the guest moves 2.68 Å", "top, eV": 1.44}, {"from": "E", "to": "D", "in which": "an atom of Co moves 2.51 Å", "top, eV": 1.8}, {"from": "D", "to": "C", "in which": "an atom of Si moves 2.68 Å", "top, eV": 1.34}, {"from": "C", "to": "B", "in which": "an atom of Co moves 2.52 Å", "top, eV": 1.87}]}, "notes_on_the_results": {"doubts": ["The final run for the highest saddle fell 0.08 eV into another electronic or magnetic state, and the atoms weren't relaxed again.", "With the final settings the highest saddle has forces of up to 0.75 eV/Å, so its energy may be a little high.", "The final run for another saddle fell 0.07 eV into another electronic or magnetic state, and the atoms weren't relaxed again.", "A host atom's hop limits the path, and atoms can take wrong sites well under its top. Cycles with two host atoms on wrong sites weren't tried, so the barrier is an upper bound."]}, "run_times": ["r²SCAN relaxation of the perfect supercell, in our DFT code (192 atoms): 121 s on 16 vCPUs (AMD EPYC).", "r²SCAN single points at the full cutoff, on the fine mesh with a search for lower electronic states, and on the coarse mesh, in our DFT code, 8 runs (191 to 192 atoms): 898 to 2,284 s each on 32 vCPUs (AMD EPYC, Intel Xeon).", "single points in PBEsol, RPBE, optB86b-vdW, in our DFT code, 3 runs (191 to 192 atoms): 211 to 367 s each on 8 vCPUs (AMD EPYC).", "relaxations of a reference crystal or molecule in each functional, in our DFT code, 8 runs (2 to 8 atoms): 4 to 29 s each on 8 vCPUs (AMD EPYC).", "a search for forms and paths with the learned potential PET-OMat-S 1.0, which only proposes structures (191 atoms): 1,930 s on 8 vCPUs (AMD EPYC).", "a stretch of the search for the lowest path, which is many r²SCAN relaxations and elastic bands, in our DFT code, 6 runs (191 atoms): 6 to 3,756 s each on 16 vCPUs (AMD EPYC).", "single points in PBEsol, RPBE, optB86b-vdW, in our DFT code (191 atoms): 4,984 s on 16 vCPUs (AMD EPYC).", "a search for single sites' forms with the learned potential PET-OMat-S 1.0, which only proposes structures, 2 runs (191 to 192 atoms): 134 to 312 s each on 4 vCPUs (AMD EPYC).", "r²SCAN relaxations of one site, in our DFT code, 2 runs (191 to 192 atoms): 161 to 213 s each on 8 vCPUs (AMD EPYC, Intel Xeon)."]}